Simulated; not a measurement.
{"formula": "MnPtCu2", "space_group": "P4/mmm", "property": "magnetic ground state among collinear orders", "method": {"name": "r²SCAN", "program": "dft", "known_error": "On metals of V to Ni other than oxides and halides in our tests, it told rightly whether a magnet has a net moment or is an antiferromagnet in 82 of 96, made strong magnets' net moments 14% too large on average, and gave moments to 13 of 22 that have no magnetic order. Its competing phases and elements may have used any of our builds. Put on one zero, their energies agreed within 0.13 meV per atom in nine of ten, but about one magnetic run in fifty ended in another state."}, "notes": ["The moments are spins alone, and a site's is that within a sphere whose radius is about 0.4 of its atom's shortest bond.", "The values with spin–orbit coupling rest on a further run, with no atom moved and the spins started along c. All the others leave it out.", "Moments that are too large can reverse the polarisation's sign, as they do in iron.", "In our tests r²SCAN made most magnetic metals' net moments too large, a few by over half. A weak moment can be several times too large, and even a large one may not be real."], "caution": "Some of these results are doubtful; see the notes after them.", "values": {"magnetic_order": "ferromagnetic", "kind_of_order_is_decided_in_this_method": false, "net_moment_μB_per_formula_unit": 4.68, "magnetisation_T": 1.03, "site_moments_μB": {"Mn": 4.07, "Pt": 0.25, "Cu": 0.13}, "spin_polarisation_at_fermi_level_percent": -9, "with_spin_orbit": {"sizes_of_spin_moments_μB": {"Mn": 4.06, "Pt": 0.24}, "net_spin_moment_μB_per_formula_unit": 4.66}, "without_it_on_the_same_k_points": {"sizes_of_spin_moments_μB": {"Mn": 4.07, "Pt": 0.25}, "net_spin_moment_μB_per_formula_unit": 4.68}, "list_of_orders": [{"order": "parallel spins", "energy_meV_per_magnetic_atom": 0}, {"order": "spins opposed in 1/3 of the Mn–Mn pairs at 3.76 Å", "energy_meV_per_magnetic_atom": 14.9}, {"order": "spins opposed in 2/3 of the Mn–Mn pairs at 3.76 Å", "energy_meV_per_magnetic_atom": 19.6}, {"order": "spins opposed in 1/6 of the Mn–Mn pairs at 3.76 Å", "energy_meV_per_magnetic_atom": 21}, {"order": "spins opposed in all of the Mn–Mn pairs at 3.76 Å", "energy_meV_per_magnetic_atom": 103}]}, "structure": {"cell": {"a": 3.759, "c": 3.756}, "sites": [["Mn", "1a", 0, 0, 0], ["Pt", "1c", 0.5, 0.5, 0], ["Cu", "2e", 0, 0.5, 0.5]], "relaxed_in": "r²SCAN", "starting_structure": "a calculated one from the Alexandria database"}, "ground_state": {"method": "r²SCAN", "program": "dft", "energy_above_hull_meV_per_atom": 59}, "notes_on_the_results": {"notes": ["By their coarse meshes of k-points, the list's energies can be several meV off.", "The polarisation is averaged over about 0.1 eV, and is negative since it favours the minority spin.", "The magnetic order is undecided, since the lowest states are too close to rank with confidence. One of them has opposed spins and no net moment, and the values are for another.", "This is the lowest state found from seven collinear starts. The list's distances and energies, per Mn, are from rougher runs with fewer k-points, on the structure relaxed from parallel spins. With the two compared states relaxed and with the full k-points, the best other state lies 3.6 meV per Mn higher. The list leaves out further states, from +24 up."]}}